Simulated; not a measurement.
{"formula": "La2PdCu3Ge4", "space_group": "P-4m2", "property": "electric field gradients and quadrupole couplings", "method": {"name": "r²SCAN", "program": "dft", "known_error": "In our tests on 74 crystals, 83 quadrupole couplings of various elements lay typically 10% from the measured ones, and within 25% four times in five, though small ones can be far off."}, "caution": "Some of these results are doubtful; see the notes after them.", "structure": {"cell": {"a": 4.298, "c": 10.006}, "sites": [["La", "2g", 0, 0.5, 0.2519], ["Pd", "1a", 0, 0, 0], ["Cu", "1b", 0.5, 0.5, 0], ["Cu", "2g", 0, 0.5, 0.6243], ["Ge", "1c", 0.5, 0.5, 0.5], ["Ge", "1d", 0, 0, 0.5], ["Ge", "2g", 0, 0.5, 0.8685]], "relaxed_in": "r²SCAN", "starting_structure": "a calculated one from the Alexandria database"}, "values": {"sites": null}, "ground_state": {"method": "r²SCAN", "program": "dft", "energy_above_hull_meV_per_atom": 36, "magnetic_order": "none"}, "notes_on_the_results": {"notes": ["The gradients are for atoms at rest. Vzz is the tensor's principal value of largest size, in 10²¹ V/m², and η its asymmetry. C_Q is the size of eQVzz/h, for ⁶³Cu, which has spin 3/2 and Q = −220 mb (Stone, IAEA, INDC(NDS)-0833, 2021). A site's number counts its element's sites in the structure's order. None is given as a value, since a gradient at Cu didn't settle.", "At Cu1, Vzz = −0.31 along c and η = 0, so ⁶³Cu has C_Q = 1.64 MHz and its NQR line at 0.818 MHz. A coarser mesh of k-points changes it by 23%.", "The gradient at Cu2 didn't settle, since its Vzz of about +0.15 changes by 0.08 on a coarser mesh of k-points.", "By Löwdin's projections, Cu1's d orbitals hold 9.69 electrons, and dxy + dx²−y² − (dxz + dyz)/2 − dz² is +0.01, with z along the axis of Vzz. These counts move charge from anions to cations, so they compare only between sites with like neighbours, and to about 0.03 electron. A positive imbalance makes Vzz more positive, but uneven p orbitals, which aren't counted, often outweigh it.", "Vzz at other sites: La +2.40, Pd −0.61, Ge1 −12.4, Ge2 −12.2, Ge3 +2.14.", "At another element's site that isn't called unsure, a coarser mesh of k-points may change the gradient by up to a quarter, or by 0.04 × 10²¹ V/m² where it is small."]}, "run_times": {"this_property": ["r²SCAN single point with electric field gradients (10 atoms, 2,250 k-points): 42 s on 16 vCPUs (AMD EPYC).", "r²SCAN single point with electric field gradients (10 atoms, 1,024 k-points): 75 s on 4 vCPUs (AMD EPYC).", "r²SCAN single point (10 atoms, 486 k-points): 57 s on 4 vCPUs (AMD EPYC).", "Together these used 20 vCPU-minutes."]}}